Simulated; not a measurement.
{"formula": "LuPO4", "space_group": "I4_1/amd", "property": "relaxed structure and ground state", "method": {"name": "PBE0", "program": "dft", "in_general": "The crystal is relaxed with density functional theory in a plane-wave PAW code, using PBE0, a hybrid functional with a quarter of exact exchange, with spin. DFT starts from a learned potential's guess (PET-MAD or PET-OMat) where that lies near the starting structure, and from the starting structure too where the guess goes far. A few collinear magnetic orders are tried wherever a moment survives, and the relaxation keeps the starting symmetry unless such an order lowers it. All this is at 0 K, for perfectly ordered crystals, without zero-point energy, spin–orbit coupling, a Hubbard U or long-range dispersion forces. Here r²SCAN relaxes each crystal first and searches its magnetic orders. PBE0 then relaxes it again on a coarser k-mesh, and its energy is corrected to the usual mesh by the change that r²SCAN shows between the two. In HSE06, where we tested it, that leaves an error of about 2 meV per atom in an insulator, and up to 20 in a metal. Where both functionals give a crystal no moments and a gap of over 0.15 eV, and r²SCAN shows that the coarser mesh displaces its structure, that is corrected in the same way."}, "structure": {"origin_choice": 2, "cell": {"a": 6.825, "c": 5.953}, "sites": [["Lu", "4a", 0, 0.75, 0.125], ["P", "4b", 0, 0.25, 0.375], ["O", "16h", 0, 0.0745, 0.2131]], "relaxed_in": "PBE0", "starting_structure": "a measured one from the Crystallography Open Database", "before_relaxation": {"space_group": "I4_1/amd", "origin_choice": 2, "cell": {"a": 6.79, "c": 5.956}, "sites": [["Lu", "4a", 0, 0.75, 0.125], ["P", "4b", 0, 0.25, 0.375], ["O", "16h", 0, 0.0723, 0.2163]]}}, "values": {"volume_Å3_per_atom": 11.55, "density_g_per_cm3": 6.47, "formation_energy_eV_per_atom": -3.15, "band_gap_eV": 8.74, "least_direct_gap_eV": 8.74, "magnetic_order": "none"}, "measured": ["Measured at 298 K: a = 6.790 Å and c = 5.956 Å (Patwe et al., American Mineralogist, 2009; COD 9013507). The relaxed volume is 1.0% larger. In the measured cell, the relaxed fractional coordinates put every atom within 0.03 Å of its measured place."], "notes_on_the_results": {"notes": ["Relaxed LuPO₄: space group I4_1/amd, 12 atoms in the primitive cell, 11.55 Å³ per atom, 6.47 g/cm³", "Neighbours: Lu has 8 O (4 at 2.28 and 4 at 2.34 Å) [distorted LuO₈ triangular dodecahedron]. P has 4 O at 1.54 Å. O has 1 P at 1.54 Å and 2 Lu at 2.28 and 2.34 Å. The shortest Lu–Lu distance is 3.72 Å.", "Formation energy: −3.150 eV per atom, from hcp Lu (space group P6_3/mmc, ferromagnetic in the lowest state that our search found in PBE0, unlike the real metal), black P (space group Cmce; measured enthalpies usually start from red P or else from white P, which lies higher) and O₂ molecules.", "Magnetism: no moments.", "r²SCAN had relaxed the crystal to 11.46 Å³ per atom.", "Band gap (PBE0): 8.74 eV, direct, at Γ. On this structure r²SCAN's gap is 6.83 eV, and direct."]}, "run_times": {"this_calculation": ["r²SCAN single point, 4 runs (12 atoms): from 3 s (3×3×3 k-mesh) to 9 s (256 k-points) on 4 vCPUs (AMD EPYC), summing to 28 s.", "r²SCAN relaxation (12 atoms, 4×4×4 k-mesh, 5 steps): 8 s on 4 vCPUs (AMD EPYC).", "PBE0 relaxation (12 atoms, 3×3×3 k-mesh, 5 steps): 13 s on 16 vCPUs (AMD EPYC).", "r²SCAN single point with band energies, 2 runs (12 atoms, 4×4×4 k-mesh): 4 s (bands at 3 k-points) and 6 s (bands at 50 k-points) on 4 vCPUs (AMD EPYC).", "PBE0 single point with band energies (12 atoms, 32 k-points, bands at 1 k-point): 20 s on 16 vCPUs (Intel Xeon).", "Together these used 12 vCPU-minutes."]}}